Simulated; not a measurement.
{"formula": "InGa4Te7", "space_group": "Pmn2_1", "property": "effective masses", "method": {"name": "r²SCAN+rVV10 without spin–orbit coupling or phonons, as the bare bands' conductivity masses, averaged over each edge's carriers at 300 K", "program": "The DFT code and BoltzTraP2 26.3.1", "known_error": "We have no test on magnets, whose masses depend strongly on the functional."}, "notes": ["A carrier's mass is the harmonic mean over directions.", "The distance to the next band is the least at one k-point, among the states within 0.1 eV of the edge.", "The moments are held in their order, which a real crystal may have lost at 300 K. Another order, even of nearly the same energy, can halve or double a heavy mass.", "The remaining notes are on the crystal's structure and ground state.", "The ground state's band edges weren't searched for again with spin–orbit coupling, so its gap with that may be too wide. The ground state's two gaps alone don't show whether spin–orbit coupling has inverted the bands.", "With spin–orbit coupling a gap in r²SCAN+rVV10 is usually too narrow, unless the bands are inverted, so it needn't be nearer the real one than the gap without.", "r²SCAN+rVV10 can choose the wrong magnetic order, or give one to a crystal that really has none."], "caution": "Some of these results are doubtful; see the notes after them.", "values": {"electron_mass_mₑ": 2.2, "electron_masses_by_direction_mₑ": {"along a": 1.6, "along b": 1.8, "along c": 5.4}, "electron_density_of_states_mass_mₑ": 1.9, "effective_density_of_conduction_states_at_300_K_per_cm3": 6.6e+19, "distance_to_the_next_conduction_band_of_its_spin_eV": 0.0, "hole_mass_mₑ": 2.2, "hole_masses_by_direction_mₑ": {"along a": 1.6, "along b": 2.5, "along c": 2.8}, "hole_density_of_states_mass_mₑ": 2.9, "effective_density_of_valence_states_at_300_K_per_cm3": 1.2e+20, "distance_to_the_next_valence_band_of_its_spin_eV": 0.0}, "structure": {"cell": {"a": 16.838, "b": 6.963, "c": 6.814}, "sites": [["In", "2a", 0, 0.071, 0], ["Ga", "4b", 0.1232, 0.644, 0.1782], ["Ga", "4b", 0.2484, 0.8425, 0.6856], ["Te", "2a", 0, 0.8136, 0.3428], ["Te", "4b", 0.1116, 0.7123, 0.8038], ["Te", "4b", 0.1151, 0.29, 0.3005], ["Te", "4b", 0.2408, 0.2073, 0.797]], "relaxed_in": "r²SCAN+rVV10", "starting_structure": "a calculated one from the Alexandria database"}, "ground_state": {"method": "r²SCAN+rVV10", "program": "dft", "energy_above_hull_meV_per_atom": 77, "magnetic_order": "antiferromagnetic"}, "notes_on_the_results": {"notes": ["Spin–orbit coupling, which is left out, takes much of r²SCAN+rVV10's gap, so the real masses may be far from these, and even several times lighter.", "Two bands of one spin meet at the valence top, to within 5 meV.", "The gap of these bands, 0.21 eV, is well under HSE06's, 0.45, so their edges may be other states than the real ones, or have other shapes.", "The magnetic cell is twice as large as the crystal's primitive cell. That folds the bands, so the next band can be the same one, brought from another wavevector.", "The remaining notes are on the crystal's structure and ground state.", "In r²SCAN+rVV10, a gap as narrow as this crystal's is often half the real one, or less."]}, "run_times": {"this_property": ["r²SCAN+rVV10 single point with band energies, 8 runs (48 atoms, 32 k-points, spin-polarised): from 2.3 min (bands at 17 k-points) to 55 min (bands at 259 k-points) on 16 vCPUs, summing to 1.9 h.", "BoltzTraP2, band interpolation and Boltzmann transport (48 atoms, 10 bands, 374 irreducible k-points): 5 s on 4 vCPUs (Intel Xeon).", "Together these used 31 vCPU-hours."]}}